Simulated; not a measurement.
{"formula": "CuCmO2", "space_group": "R-3m", "property": "magnetic ground state among collinear orders", "method": {"name": "r²SCAN", "program": "dft", "known_error": "On compounds of Ce, Yb and the actinides in our tests, it told rightly whether a magnet has a net moment or is an antiferromagnet in 29 of 41, and gave moments to 30 of 43 that have no magnetic order."}, "notes": ["The moments are spins alone, and a site's is that within a sphere whose radius is about 0.4 of its atom's shortest bond.", "The values with spin–orbit coupling rest on a further run, with no atom moved and the spins started along c. All the others leave it out.", "Nearly all the compounds of Cm from which the hull is built are copies of like elements' compounds, so a missing competing phase is likelier than usual.", "r²SCAN binds monovalent Cu in oxides too weakly against divalent Cu and the metal, by about 0.1 eV for each Cu atom in our test against measurement. So it makes Cu₂O unstable against CuO and Cu, though the real one is stable.", "The gap in r²SCAN is typically 20 to 30% too narrow, by our tests.", "With spin–orbit coupling a gap in r²SCAN is usually too narrow, so it needn't be nearer the real one than the gap without."], "caution": "Some of these results are doubtful; see the notes after them.", "values": {"magnetic_order": "antiferromagnetic", "kind_of_order_is_decided_in_this_method": true, "net_moment_μB_per_formula_unit": 0.0, "site_moments_μB": {"Cm": [6.4, -6.4]}, "with_spin_orbit": {"sizes_of_spin_moments_μB": {"Cm": 6.22}}, "without_it_on_the_same_k_points": {"sizes_of_spin_moments_μB": {"Cm": 6.4}}, "list_of_orders": [{"order": "the ground state's order (spins opposed in 2/3 of the Cm–Cm pairs at 3.70 Å, 1/3 at 6.07 Å and 1/3 at 6.41 Å)", "energy_meV_per_magnetic_atom": -22}, {"order": "spins opposed in 2/3 of the Cm–Cm pairs at 3.70 Å, 1/3 at 6.07 Å and 2/3 at 6.41 Å", "energy_meV_per_magnetic_atom": -22}, {"order": "spins opposed in 2/3 of the Cm–Cm pairs at 3.70 Å, 2/3 at 6.07 Å and 1/3 at 6.41 Å", "energy_meV_per_magnetic_atom": -22}, {"order": "spins opposed in 2/3 of the Cm–Cm pairs at 3.70 Å, 2/3 at 6.07 Å and 2/3 at 6.41 Å", "energy_meV_per_magnetic_atom": -21}, {"order": "parallel spins", "energy_meV_per_magnetic_atom": 0}]}, "structure": {"cell": {"a": 3.696, "c": 17.047}, "sites": [["Cu", "3a", 0, 0, 0], ["Cm", "3b", 0, 0, 0.5], ["O", "6c", 0, 0, 0.1056]], "relaxed_in": "r²SCAN", "starting_structure": "a guess, made by putting other elements into another crystal's structure, with its cell estimated from like compounds, by learned potentials and a fit to DFT's volumes"}, "ground_state": {"method": "r²SCAN", "program": "dft", "energy_above_hull_meV_per_atom": 44}, "notes_on_the_results": {"notes": ["By their coarse meshes of k-points, the list's energies can be several meV off.", "Spins are opposed in 2/3 of the Cm–Cm pairs at 3.70 Å. The spins form (110) layers 1.8 Å apart, two up and two down.", "This is the lowest state found from six collinear starts. The list's distances and energies, per Cm, are from rougher runs with fewer k-points, on the structure relaxed from parallel spins. With the two compared states relaxed and with the full k-points, this state lies 22 meV per Cm below parallel spins. The list leaves out further states, from −0.7 up.", "By our own fit to the orders' energies, the Cm–Cm pairs at 3.70 Å favour opposed spins, yet this order has 1/3 of them parallel. So a non-collinear order, which this search leaves out, may be lower."]}}